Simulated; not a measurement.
{"property": "capture of carriers at a defect's level", "host": "zinc-blende ZnSe", "formula": "ZnSe", "space_group": "F-43m", "defect": "Ni on a site of Zn", "symbol": "Ni_Zn", "level": "(0/-1)", "series": ["Capture at the levels of Ni_Zn in zinc-blende ZnSe", "Capture at the (0/-1) level of Ni_Zn in zinc-blende ZnSe, alone and with a neighbouring defect", "Capture at the (0/-1) level of defects on a site of Zn in zinc-blende ZnSe", "Capture at the (0/-1) level of Ni on a cation's site, in several hosts"], "method": "Every value is calculated by DFT, and not measured, in our plane-wave PAW DFT code. Each is under its method's name: the screened hybrid HSE06; DD-r²SCAN, which is r²SCAN with a share of 1/ε∞ = 0.156 of unscreened exact exchange; the middle-range hybrid HISS; or plain r²SCAN, whose gap is too narrow. The cell has 216 sites, on r²SCAN's lattice, with one mean-value k-point and smooth cutoffs centred on 360 eV (HSE06 and HISS) and 480 eV (DD-r²SCAN and r²SCAN). The defect's runs and the band edges take large frozen cores for Se. Each charge's start came from a search of many sites, shapes and spins in r²SCAN and HSE06. HSE06 relaxed those starts. To find two states that a downhill path joins, one charge's structure is then given the other charge and relaxed. Each method relaxed both states at those spins, and followed each along the line through the minima, with closed shells kept unpolarised. Lower electronic states were searched for at both minima's structures, and not at the other points. The points take a looser SCF tolerance than the default, which moved a test's energy by under 0.2 meV. Where the carrier leaves its orbital on the defect, the difference of the two curves is extended as a straight line. Levels have Kumagai and Oba's correction (Phys. Rev. B 89, 195205), and count from that method's own band edges. The ions beyond the cell are added, as a second vibration that a point charge displaces, to the relaxation energies, Huang–Rhys factors, light, barriers and cross-sections. Cross-sections follow Alkauskas, Yan and Van de Walle (Phys. Rev. B 90, 075202), on each method's anharmonic curves. All take HSE06's electron–phonon coupling with the bands within 26 meV of the edge, uncorrected for the cell's charge, and a point charge's Sommerfeld factor at HSE06's harmonic mean mass. That analysis is by our own code. There is no spin–orbit coupling, dispersion term, vibrational entropy or narrowing of the gap by vibrations.", "lab_check": {"result": "This kind missed most of the marks that were set before it was compared with measurements. Only its levels passed. The figures are HSE06's, mostly for Si, Ge and GaN, and no gate oxide or silicon nitride was checked.", "levels": "Passed in HSE06 and DD-r²SCAN, and missed in the other two. 55 of 57 were found, and missed by 0.13 eV on average (10% of the gap), and by up to 0.67. DD-r²SCAN's missed by 0.13, HISS's by 0.18 and r²SCAN's by 0.28. Differences within a host missed by 0.14 eV, which is 90% of their mean size, though those over 0.2 eV had the right sign in 93% of pairs. The only three in oxides (Ga₂O₃ and ZnO) were all about 0.4 eV too shallow (34 to 71% of their depth). HSE06's gaps of GaN and AlN are 8% too narrow, and the other hybrids' 5 to 16% too wide. Oxides' gaps may be further off.", "relaxation_energies": "Missed. 20 were too large by 0.17 eV on average (53% of the measured mean), as an offset and not a factor, and the other hybrids' were larger still. In GaN about 0.07 eV of that comes from how the measured ones are defined. Changes within a host were good to 28%, and those over 0.1 eV had the right sign in 96% of pairs. Ten phonon energies were 37% too low, largely as they leave out the ions beyond the cell.", "light": "Missed. All 16 energies were too low, by 0.45 eV on average (17%; DD-r²SCAN's missed by 12% and HISS's by 11%) and by up to 1.3 in ZnO, though changes over 0.2 eV within a host all had the right sign. Ten widths in GaN were within 11% on average, but their order was unreliable.", "cross_sections": "Missed badly. 30 of 44 got a value. The 16 that release under three times their relaxation energy were off by a median factor of 10, and by up to 10⁵. The other 14 were off by a median factor of about 6,000, and by up to 10¹⁰ or more, nearly all too low, as were all 7 at attractive centres.", "barriers": "Missed. The cross-sections' own had a value for only 11, which missed by 0.02 eV on average, or as much as their size. Of the 16 classical barriers on the curves, 8 were under 0.1 eV, and the rest were 0.12 to 2.3 eV. So a high barrier or a small cross-section here doesn't show that the real capture is slow."}, "known_error": "A random sample, of 69 levels of 25 defects, was repeated in HSE06 in a cell about twice as large, at one k-point. In gaps over 2 eV the levels moved by 0.3% of the gap on average, the relaxation energies by 1.5% of their mean and the barriers by 5% of theirs. In narrower gaps those were 1.3%, 7% and 27%, the last mostly in a few cases. Cross-sections typically moved under twofold, but at worst by over 10⁵ (in Ge). By the later, fuller set of those repeats, about one in nine distances between the minima, and one in seven Huang–Rhys factors, moved by 10% or more. Searching 26 crossings in all coordinates changed their barriers by about 20% of their mean, and lowered 5 by over 0.1 eV. In a small cell, VASP's HSE06 repeated 172 sums of the two relaxation energies to 0.3% of their mean in the wider gaps, and to 0.5% in the narrower. In one more it ended in another electronic state, and was 55% higher. A barrier that rests on an extended curve is rough. Searching 47 defects again, with three times the random moves, found a state that was over 0.1 eV lower at 5 of their 154 stable charges (3%), all in oxides.", "definitions": "Q is the mass-weighted distance along the straight line from the higher charge's minimum (x = 0) to the lower's (x = 1). A charge's relaxation energy is its energy at the other's structure above its own minimum. Its phonon energy is from the cell's curvature along Q about that minimum, and its Huang–Rhys factor counts the phonons in its relaxation. A barrier on the curves is the least classical energy at which the two states meet, with the carrier at its band's edge. Tunnelling or a crossing off the line can make a real activation energy far lower, and a repulsive centre's field adds to it. Marcus's is (released − λ)²/4λ, for the mean relaxation energy λ, where the two are within twofold. A capture is inverted if it releases more than the final charge's relaxation energy. Light's energies are vertical ones, between the level and that band's edge. They're given where they lie in the gap and both charges keep the carrier on the defect, and don't show that it glows. A width is at half height, for a Gaussian. It takes one vibration along the line for all those in the cell, and so is narrower than they would give wherever soft and stiff ones both take part. A cross-section is for direct capture by many phonons alone, into one final structure, and is the coefficient over √(3kT/m), with the density-of-states mass. It leaves out capture through excited or hydrogen-like states, other vibrations, Auger capture and light, so a real one can be far larger. The carrier is taken to be in its band, though many oxides trap holes by themselves. A host's atom between the sites, with an empty site beside it, has sometimes just swung aside by about 1 Å, with its bonds whole. A small v is a vacancy.", "band_gap_eV": {"HSE06": 2.42, "DD-r²SCAN": 2.81, "HISS": 2.86, "r²SCAN": 1.88}, "level_above_valence_band_eV": {"HSE06": 1.81, "DD-r²SCAN": 2.17, "HISS": 1.97, "r²SCAN": 1.51}, "distance_between_the_minima_u½Å": {"HSE06": 2.33, "DD-r²SCAN": 2.28, "HISS": 2.12, "r²SCAN": 2.38}, "longest_move_of_an_atom_Å": {"HSE06": 0.1, "DD-r²SCAN": 0.1, "HISS": 0.08, "r²SCAN": 0.11}, "part_of_each_relaxation_energy_from_ions_beyond_the_cell_eV": 0.06, "states": [{"charge": 0, "net_spin_μB": 2, "structure_in_HSE06": "One Ni lies on a 4-fold site of Zn, with 4 Se at 2.42 to 2.43 Å.", "relaxation_energy_eV": {"HSE06": 0.21, "DD-r²SCAN": 0.21, "HISS": 0.21, "r²SCAN": 0.2}, "phonon_energy_meV": {"HSE06": 15, "DD-r²SCAN": 16, "HISS": 17, "r²SCAN": 14}, "Huang_Rhys_factor": {"HSE06": 12.0, "DD-r²SCAN": 12.0, "HISS": 11.0, "r²SCAN": 12.0}}, {"charge": -1, "net_spin_μB": 1, "structure_in_HSE06": "One Ni lies on a 4-fold site of Zn, with 4 Se at 2.41 to 2.44 Å.", "relaxation_energy_eV": {"HSE06": 0.2, "DD-r²SCAN": 0.21, "HISS": 0.21, "r²SCAN": 0.19}, "phonon_energy_meV": {"HSE06": 15, "DD-r²SCAN": 16, "HISS": 17, "r²SCAN": 14}, "Huang_Rhys_factor": {"HSE06": 11.0, "DD-r²SCAN": 11.0, "HISS": 11.0, "r²SCAN": 11.0}}], "electron_capture": {"reaction": "Ni_Zn(0) + e⁻ → Ni_Zn(-1)", "centre": "neutral", "energy_released_eV": {"HSE06": 0.61, "DD-r²SCAN": 0.64, "HISS": 0.89, "r²SCAN": 0.36}, "barrier_on_the_curves_eV": {"r²SCAN": 0.04}, "Marcus's_barrier_eV": {"HSE06": 0.2, "DD-r²SCAN": 0.22, "HISS": 0.54, "r²SCAN": 0.04}, "emitted_light_eV": {"HSE06": 0.41, "DD-r²SCAN": 0.43, "HISS": 0.68, "r²SCAN": 0.17}, "its_width_at_0_K_eV": {"HSE06": 0.15, "DD-r²SCAN": 0.15, "HISS": 0.16}, "absorbed_light_that_frees_the_carrier_eV": {"HSE06": 0.82, "DD-r²SCAN": 0.85, "HISS": 1.11, "r²SCAN": 0.56}, "doubts_on_the_cross_section": "In HSE06 the capture releases over three times its relaxation energy, where one vibration gives far too little, and other routes usually take over. The coupling is that of one of several orbitals of nearly the same energy, so the carrier's own may differ.", "direct_multiphonon_cross_section_at_300_K_cm²": {"HSE06": 5.8e-20, "DD-r²SCAN": 3.1e-20, "HISS": 3.6e-24, "r²SCAN": 1.2e-17}, "its_range_among_the_hybrids_in_decades": 4.2, "in_HSE06": {"coupling_eV_per_u½Å": 0.0009, "coupling_taken_at": "Ni_Zn(-1)", "Sommerfeld_factor_at_300_K": 1.0, "coefficient_at_300_K_cm³_per_s": 1.9e-12, "cross_section_cm²": {"150 K": 2.8e-21, "450 K": 3.1e-19}, "its_activation_energy_near_300_K_eV": 0.12}}, "hole_capture": {"reaction": "Ni_Zn(-1) + h⁺ → Ni_Zn(0)", "centre": "attractive", "energy_released_eV": {"HSE06": 1.81, "DD-r²SCAN": 2.17, "HISS": 1.97, "r²SCAN": 1.51}, "barrier_rests_on_an_extended_curve_in": "HSE06, DD-r²SCAN, HISS and r²SCAN", "barrier_on_the_curves_eV": {"HSE06": "over 2.5", "DD-r²SCAN": "over 2.5", "HISS": "over 2.5"}, "Marcus's_barrier_eV": {"HSE06": "over 2.5", "DD-r²SCAN": "over 2.5", "HISS": "over 2.5", "r²SCAN": 2.25}, "emitted_light_eV": {"HSE06": 1.6, "DD-r²SCAN": 1.96, "HISS": 1.75, "r²SCAN": 1.32}, "its_width_at_0_K_eV": {"HSE06": 0.15, "DD-r²SCAN": 0.16, "HISS": 0.16, "r²SCAN": 0.15}, "absorbed_light_that_frees_the_carrier_eV": {"HSE06": 2.01, "DD-r²SCAN": 2.38, "HISS": 2.18, "r²SCAN": 1.7}, "doubts_on_the_cross_section": "In HSE06 the capture releases over three times its relaxation energy, where one vibration gives far too little, and other routes usually take over. The coupling is that of one of several orbitals of nearly the same energy, so the carrier's own may differ. An attractive centre often captures much faster through its hydrogen-like states.", "direct_multiphonon_cross_section_at_300_K_cm²": {"HSE06": "under 1e-24", "DD-r²SCAN": "under 1e-24", "HISS": "under 1e-24", "r²SCAN": "under 1e-24"}, "in_HSE06": {"coupling_eV_per_u½Å": 0.012, "coupling_taken_at": "Ni_Zn(0)", "Sommerfeld_factor_at_300_K": 9.2}}, "agreement_between_methods": {"the_level_lies": {"in the gap's upper half": "HSE06, DD-r²SCAN, HISS and r²SCAN"}, "the_lower_barrier_on_the_curves_is": {"the electron's": "HSE06, DD-r²SCAN, HISS and r²SCAN"}, "the_electron's_capture_is": {"inverted": "HSE06, DD-r²SCAN, HISS and r²SCAN"}, "the_hole's_capture_is": {"inverted": "HSE06, DD-r²SCAN, HISS and r²SCAN"}, "range_of_λ_among_the_hybrids_as_percent_of_its_mean": 3}, "atoms_in_HSE06": {"orbital_that_takes_the_carrier": "By Löwdin's projections at x = 0.5 and one k-point, which can make like atoms differ, it has 79% on Ni1 (mostly d), 6% on Se1 (mostly p) and 6% on Se3 (mostly p), and 1% on the half of the atoms that is furthest from the defect.", "bonds_and_near_distances_that_change_most_Å_from_0_to_-1": ["Zn3–Se1 2.461 → 2.412", "Zn7–Se3 2.461 → 2.412", "Zn4–Se1 2.461 → 2.419", "Zn6–Se3 2.461 → 2.419", "Zn5–Se2 2.461 → 2.419", "Zn2–Se2 2.461 → 2.419"], "columns": "atom | place at x = 0, in Å from the defect's middle | move to x = 1, in Å | moments at x = 0 and 1, in μB | Bader charges likewise", "nearest_atoms": ["Ni1 | 0.00 0.00 0.00 | 0.02 0.10 -0.01 | 1.64 0.95 | 0.80 0.43", "Se1 | -1.29 1.45 -1.45 | -0.05 0.00 -0.03 | 0.07 0.01 | -0.83 -0.83", "Se2 | 1.45 -1.29 -1.45 | -0.03 -0.01 0.03 | 0.07 0.02 | -0.83 -0.83", "Se3 | 1.45 1.45 1.29 | 0.03 0.00 0.05 | 0.07 0.01 | -0.83 -0.83", "Se4 | -1.40 -1.40 1.40 | 0.06 0.03 -0.06 | 0.03 0.01 | -0.87 -0.83", "Zn1 | -2.80 0.05 2.80 | 0.05 -0.04 -0.05 | 0.01 0.00 | 0.85 0.85", "Zn2 | 0.06 -2.75 -2.87 | 0.02 0.02 0.02 | 0.01 0.00 | 0.85 0.85", "Zn3 | -2.75 0.06 -2.87 | -0.01 0.02 0.00 | 0.01 0.00 | 0.85 0.85", "Zn4 | -2.75 2.87 -0.06 | 0.01 -0.01 -0.04 | 0.01 0.00 | 0.85 0.85", "Zn5 | 2.87 -2.75 -0.06 | -0.02 0.02 -0.02 | 0.01 0.00 | 0.85 0.85", "Zn6 | 0.06 2.87 2.75 | 0.04 -0.01 -0.01 | 0.01 0.00 | 0.85 0.85", "Zn7 | 2.87 0.07 2.75 | 0.01 0.02 0.01 | 0.01 0.00 | 0.85 0.85"]}, "curves_in_HSE06": {"columns": "x | Q in u½Å | the cell's energy in eV above its own minimum, of Ni_Zn(0) | of Ni_Zn(-1). Brackets mark a point that the curve leaves out, as one charge's electrons are changing their state there or before it, and a dash one that wasn't obtained.", "points": ["-4.36 | -10.16 | 2.589 | 3.689", "-3.16 | -7.38 | 1.392 | 2.291", "-2.05 | -4.78 | 0.594 | 1.261", "-0.98 | -2.28 | 0.137 | 0.544", "0.00 | 0.00 | 0.000 | 0.143", "0.25 | 0.58 | 0.009 | 0.081", "0.50 | 1.17 | 0.037 | 0.036", "0.75 | 1.75 | 0.083 | 0.009", "1.00 | 2.33 | 0.149 | 0.000", "1.98 | 4.62 | (0.486) | 0.146", "2.97 | 6.93 | – | 0.611", "3.96 | 9.23 | – | 1.410", "4.97 | 11.59 | – | 2.610"]}, "repeats": {"HSE06_in_64_sites_at_one_k_point": {"level_above_valence_band_eV": 1.81, "distance_u½Å": 1.99, "relaxation_energies_eV": [0.2, 0.2], "barriers_eV": {"electron": 0.22, "hole": "over 2.5"}, "sum_of_that_cell's_own_two_relaxation_energies_at_those_structures_eV": {"HSE06 in our DFT code": 0.221, "HSE06 in VASP 6.6.1, at 600 eV": 0.225}}}, "host_crystal": {"primitive_cell_Å": ["2.8333 -2.8333 0.0000", "-2.8333 0.0000 -2.8333", "2.8333 2.8333 0.0000"], "supercell_matrix": [[-3, 0, 3], [-3, 0, -3], [-3, -6, -3]], "nearest_image_Å": 17, "means_over_directions_in_r²SCAN": {"optical_permittivity": 6.41, "static_permittivity": 9.46, "mean_longitudinal_optical_phonon_meV": 31}, "masses_of_one_band_and_valley_in_HSE06": {"electron": {"density_of_states": 0.13, "harmonic_mean": 0.13}, "hole": {"density_of_states": 0.92, "harmonic_mean": 0.28}}}, "run_times": ["HSE06 relaxation and search for lower electronic states in our DFT code, 3 runs (216 atoms): 67 to 96 s each on one H200.", "HSE06 in our DFT code: both charges' relaxations, the points of both curves, and the searches for lower electronic states, 2 runs (64 to 216 atoms): 113 to 627 s each on one H200.", "HSE06 relaxation of the perfect supercell, and band edges in the primitive cell, in our DFT code, 2 runs (64 to 216 atoms): 14 s each on one H200.", "HSE06 electron–phonon couplings with the band edges in our DFT code (216 atoms): 399 s on one H200.", "DD-r²SCAN in our DFT code: both charges' relaxations, the points of both curves, and the searches for lower electronic states (216 atoms): 1,195 s on one H200.", "DD-r²SCAN relaxation of the perfect supercell, and band edges in the primitive cell, in our DFT code (216 atoms): 18 s on one H200.", "HISS in our DFT code: both charges' relaxations, the points of both curves, and the searches for lower electronic states (216 atoms): 788 s on one H200.", "HISS relaxation of the perfect supercell, and band edges in the primitive cell, in our DFT code (216 atoms): 28 s on one H200.", "r²SCAN in our DFT code: both charges' relaxations, the points of both curves, and the searches for lower electronic states (216 atoms): 5,887 s on 32 vCPUs (AMD EPYC).", "r²SCAN relaxation of the perfect supercell, and band edges in the primitive cell, in our DFT code (216 atoms): 65 s on 32 vCPUs (Intel Xeon)."]}